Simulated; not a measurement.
{"material": "amorphous SiO₂/largely crystalline HfO₂ with an oxide layer of 50% Ac and 50% Ce, at 3.6×10¹⁴ cations/cm²", "family": "thinner and thicker dipole layers between amorphous silica and largely crystalline hafnia", "design": {"dopant": "Ce", "codopant": "Ac", "share": 50, "cations": 4}, "added_cations_1e14_per_cm2": {"Ac": 1.81, "Ce": 1.81}, "method": "Learned potentials made this structure. NEP89 quenched the two films, and PET-MAD relaxed them, and then, with every mass set to 25 u, melted the middle of the stack at 5000 K, held it at 3200 K for 4.5 ps, cooled it to 1400 K in 9 ps and then to 100 K, and relaxed it. r²SCAN at 500 eV (PAW, Γ point, dipole correction) then relaxed it for up to 12 steps, towards 0.12 eV/Å. Atoms tagged 0 stayed where the potentials put them, and those tagged 2 moved as one body. The undoped stacks' and crystalline oxides' values were calculated beforehand in the DFT code, with the same PAW files. A threshold shift is the vacuum step of a blank, which is the same stack with a layer of HfO₂, less this stack's. The blank's layer has as many cations as this one. What HSE06 adds to the blank is taken from a blank with eight. No cell was tested for whether bonds still join the silica to the hafnia.", "check_against_measurements": "At this dose the method failed its check. With La, Al and Y, mean shifts from the blank were 0.165 V off, where predicting no shift gives 0.166, though the three came out in the measured order. From the stack with no layer, which wasn't the check's zero, they were 0.05 V off. The measured values were interpolated or scaled from other doses, and the other elements and quantities are unchecked at this one. No measured shift was compared for Ac. No measured shift was compared for Ce.", "limits": "There is no silicon channel, gate metal or fixed charge, and the layer was put at the interface by hand. The potentials have no explicit long-range electrostatics. PET-MAD's energies favour large dipoles more than r²SCAN's do, so it probably exaggerates differences between layers. The slab's free faces can set its gap. The melt's height is fixed by an assumed volume for each oxide, which the added thickness mostly repeats.", "note": "This is one small glass. Its step scatters from glass to glass by 0.6 to 1.2 V, depending on the layer, so only the mean of many is a prediction. A state's shares are as the DFT code divides it among the atoms, and another division would give other shares.", "zero_of_the_shifts": "The blank only adds HfO₂ to HfO₂, which should shift nothing, yet its vacuum step lies 0.21 ± 0.05 V from that of the stack with no layer, for an unknown cause. So the zero of these shifts is unsure by about that much, and those from the blank were mostly more negative than the measured ones.", "threshold_shift_of_all_cells_V": {"mean": -0.385, "standard_error": 0.079, "cells": 124, "mean_from_the_stack_with_no_layer": -0.179}, "r2SCAN": {"vacuum_step_hafnia_less_silica_eV": 1.037, "slab_gap_eV": 0.858, "highest_filled_state_shares": {"Si": 0.0, "O": 0.95, "Hf": 0.05, "Ac": 0.0, "Ce": 0.0}, "lowest_empty_state_shares": {"Si": 0.0, "O": 0.03, "Hf": 0.0, "Ac": 0.0, "Ce": 0.96}, "threshold_shift_V": -3.205, "largest_force_left_eV_per_angstrom": 0.101, "dopants": {"Ac": {"effective_coordination_number": 5.39, "oxygen_bond_angstrom": 2.537, "share_of_its_oxygens_on_Si": 0.17, "share_of_its_oxygens_on_Hf": 0.83}, "Ce": {"effective_coordination_number": 3.97, "oxygen_bond_angstrom": 2.158, "share_of_its_oxygens_on_Si": 0.56, "share_of_its_oxygens_on_Hf": 0.56}}, "Si_O_Si_bridges": 42, "oxygens_on_one_Si": 11, "O_O_bonds": 0}, "structure_from_the_learned_potentials": {"cell_angstrom": [10.5, 10.5, 29.0], "elements": "Si Si O O Si O Si O Si Si O O O O O O Si O O Si O O Si O O O O O Si O O O O Si O O Si Si O O Si O Si Si O O Si Si O O O O O O Si O O O O O O O Si O O Si O Si Si O O Si O O O O O O Hf O Hf O O O Hf O O O O O O O Hf O O Hf O O O Hf O Hf Hf Hf Hf O Hf O Hf Hf O Hf O O O O O Hf O O Hf Hf O O Hf Hf O O O O O O O O O Hf Hf O O O Hf O Hf Hf O O Ac Ce O Ac O Ce O O O", "tags": "01010000111000011101111001001111111001100001110001010110001110011110111022211112211121111122122211112122122121122121211221212111121112221121111211111111111", "positions_angstrom": [[4.026, 0.804, 6.419], [8.186, 2.295, 12.332], [7.85, 9.579, 5.573], [6.785, 6.959, 10.422], [6.425, 9.243, 6.331], [7.815, 1.216, 8.787], [9.622, 6.257, 6.248], [5.628, 2.714, 9.066], [3.209, 5.928, 10.104], [2.668, 1.91, 13.089], [0.554, 5.056, 12.549], [0.784, 2.546, 5.728], [5.471, 4.987, 5.78], [0.204, 5.222, 5.548], [9.85, 6.064, 7.867], [3.288, 6.536, 11.552], [6.651, 1.769, 9.888], [4.411, 6.729, 9.167], [6.724, 6.075, 7.84], [5.97, 6.602, 9.144], [10.292, 4.52, 9.973], [2.79, 3.48, 12.835], [9.894, 4.641, 11.525], [9.876, 7.841, 5.901], [8.093, 5.905, 5.739], [3.79, 1.166, 12.147], [2.8, 4.302, 5.668], [1.184, 4.244, 7.741], [7.615, 6.885, 11.897], [5.894, 0.552, 10.682], [1.776, 6.112, 9.346], [2.777, 2.21, 9.17], [7.762, 2.88, 13.769], [4.03, 3.268, 9.129], [3.79, 4.386, 10.302], [3.598, 0.368, 7.953], [8.024, 10.09, 8.697], [0.352, 4.682, 14.157], [6.728, 6.376, 13.114], [4.524, 2.376, 6.263], [1.084, 0.961, 6.032], [5.212, 10.276, 5.947], [9.383, 9.387, 6.143], [8.902, 9.7, 11.643], [9.514, 3.148, 11.964], [1.759, 5.325, 14.76], [1.238, 4.073, 6.129], [2.177, 0.593, 8.741], [4.113, 4.438, 7.92], [3.79, 7.405, 14.094], [6.049, 7.687, 5.932], [9.218, 9.904, 14.531], [2.629, 0.649, 5.551], [8.329, 9.486, 10.134], [5.225, 0.409, 12.199], [6.734, 9.429, 7.933], [9.28, 9.691, 7.748], [1.032, 0.646, 7.619], [8.534, 0.689, 12.16], [2.673, 1.663, 14.696], [2.41, 9.241, 12.648], [10.432, 10.447, 5.45], [4.257, 4.004, 6.363], [8.145, 8.39, 12.337], [7.23, 2.702, 11.064], [1.467, 10.165, 11.723], [1.882, 10.32, 10.114], [0.467, 5.274, 8.761], [3.776, 8.909, 13.522], [10.493, 9.486, 11.667], [1.31, 1.106, 12.502], [6.55, 6.152, 6.246], [5.487, 9.866, 22.738], [7.952, 8.446, 21.396], [2.937, 9.989, 22.851], [8.307, 8.789, 17.124], [5.542, 4.038, 18.307], [0.24, 1.159, 20.883], [2.109, 3.421, 16.176], [10.46, 10.017, 22.894], [9.788, 1.442, 22.541], [1.722, 10.073, 19.196], [0.109, 8.181, 20.774], [9.406, 5.32, 14.544], [9.555, 4.78, 22.408], [9.528, 10.213, 19.053], [7.009, 6.355, 15.961], [3.256, 4.826, 16.986], [4.544, 1.933, 16.561], [0.182, 5.112, 20.731], [3.048, 6.647, 22.779], [7.976, 4.594, 21.224], [4.968, 1.93, 18.674], [0.552, 3.106, 22.688], [8.421, 6.472, 22.869], [6.708, 10.051, 21.168], [4.147, 9.863, 14.791], [1.391, 9.762, 15.879], [5.268, 5.251, 20.71], [0.517, 1.081, 18.688], [5.516, 1.39, 20.932], [3.946, 8.325, 18.913], [4.191, 8.329, 22.29], [1.881, 3.102, 21.162], [6.058, 2.192, 15.187], [2.704, 8.356, 20.875], [1.593, 10.052, 21.245], [2.515, 6.692, 19.056], [4.243, 1.142, 22.542], [10.188, 4.774, 18.704], [4.313, 10.482, 18.332], [9.614, 8.121, 22.446], [0.361, 6.532, 22.75], [7.086, 9.653, 19.224], [2.782, 4.894, 20.935], [7.024, 3.69, 16.106], [5.769, 1.833, 23.55], [3.891, 5.014, 18.942], [0.496, 3.15, 14.699], [8.639, 3.052, 23.25], [6.917, 6.421, 21.352], [8.86, 8.27, 18.972], [8.027, 0.962, 21.82], [6.927, 0.548, 16.019], [4.311, 5.03, 22.444], [7.935, 0.401, 17.812], [6.929, 1.807, 18.665], [3.343, 8.548, 17.04], [5.238, 8.473, 20.58], [3.468, 3.106, 22.613], [0.671, 3.035, 19.362], [7.542, 6.722, 19.385], [5.059, 6.724, 18.34], [5.54, 6.858, 22.726], [2.721, 1.238, 21.021], [1.675, 6.556, 21.181], [6.812, 5.449, 17.793], [8.407, 4.402, 18.257], [6.0, 4.385, 23.23], [3.446, 3.063, 19.381], [3.24, 0.062, 16.471], [8.754, 5.807, 11.557], [7.391, 4.918, 14.603], [6.829, 2.899, 22.31], [0.69, 4.511, 17.045], [1.842, 1.632, 17.133], [1.562, 7.056, 16.635], [0.1, 0.725, 15.118], [10.189, 6.841, 18.286], [7.169, 8.824, 15.043], [9.687, 1.268, 17.081], [3.784, 5.327, 13.346], [5.354, 4.122, 14.163], [6.047, 1.03, 13.418], [5.005, 9.294, 12.456]]}, "structure_after_r2SCAN": {"cell_angstrom": [10.5, 10.5, 29.0], "elements": "Si Si O O Si O Si O Si Si O O O O O O Si O O Si O O Si O O O O O Si O O O O Si O O Si Si O O Si O Si Si O O Si Si O O O O O O Si O O O O O O O Si O O Si O Si Si O O Si O O O O O O Hf O Hf O O O Hf O O O O O O O Hf O O Hf O O O Hf O Hf Hf Hf Hf O Hf O Hf Hf O Hf O O O O O Hf O O Hf Hf O O Hf Hf O O O O O O O O O Hf Hf O O O Hf O Hf Hf O O Ac Ce O Ac O Ce O O O", "tags": "01010000111000011101111001001111111001100001110001010110001110011110111022211112211121111122122211112122122121122121211221212111121112221121111211111111111", "positions_angstrom": [[4.026, 0.804, 6.419], [8.163, 2.194, 12.293], [7.85, 9.579, 5.573], [6.734, 6.91, 10.41], [6.425, 9.243, 6.331], [7.815, 1.216, 8.787], [9.622, 6.257, 6.248], [5.628, 2.714, 9.066], [3.192, 5.934, 10.106], [2.643, 1.875, 12.999], [0.51, 4.975, 12.409], [0.784, 2.546, 5.728], [5.471, 4.987, 5.78], [0.204, 5.222, 5.548], [9.85, 6.064, 7.867], [3.283, 6.532, 11.551], [6.634, 1.742, 9.871], [4.368, 6.734, 9.139], [6.724, 6.075, 7.84], [5.926, 6.579, 9.131], [10.25, 4.444, 9.888], [2.766, 3.441, 12.719], [9.832, 4.512, 11.436], [9.876, 7.841, 5.901], [8.093, 5.905, 5.739], [3.75, 1.103, 12.05], [2.8, 4.302, 5.668], [1.184, 4.244, 7.741], [7.584, 6.77, 11.852], [5.855, 0.497, 10.577], [1.747, 6.115, 9.361], [2.772, 2.211, 9.159], [7.825, 2.792, 13.741], [4.033, 3.267, 9.135], [3.783, 4.397, 10.286], [3.598, 0.368, 7.953], [8.024, 10.09, 8.697], [0.336, 4.641, 14.022], [6.672, 6.282, 13.056], [4.524, 2.376, 6.263], [1.084, 0.961, 6.032], [5.212, 10.276, 5.947], [9.383, 9.387, 6.143], [8.904, 9.599, 11.642], [9.504, 3.002, 11.846], [1.732, 5.312, 14.599], [1.238, 4.073, 6.129], [2.177, 0.593, 8.741], [4.113, 4.438, 7.92], [3.851, 7.376, 14.035], [6.049, 7.687, 5.932], [9.239, 9.792, 14.25], [2.629, 0.649, 5.551], [8.327, 9.443, 10.113], [5.197, 0.371, 12.097], [6.734, 9.429, 7.933], [9.28, 9.691, 7.748], [1.032, 0.646, 7.619], [8.508, 0.604, 12.087], [2.661, 1.637, 14.599], [2.408, 9.168, 12.587], [10.432, 10.447, 5.45], [4.257, 4.004, 6.363], [8.165, 8.25, 12.268], [7.173, 2.655, 11.074], [1.456, 10.097, 11.679], [1.883, 10.275, 10.074], [0.467, 5.274, 8.761], [3.791, 8.872, 13.446], [10.498, 9.399, 11.599], [1.286, 1.044, 12.431], [6.55, 6.152, 6.246], [5.426, 9.892, 22.575], [7.892, 8.472, 21.232], [2.877, 10.015, 22.688], [8.307, 8.79, 16.987], [5.485, 4.014, 18.185], [0.181, 1.194, 20.721], [2.038, 3.398, 16.076], [10.4, 10.043, 22.731], [9.728, 1.468, 22.378], [1.648, 10.106, 19.038], [0.032, 8.196, 20.599], [9.39, 5.27, 14.406], [9.495, 4.806, 22.245], [9.457, 10.235, 18.929], [7.021, 6.284, 15.851], [3.224, 4.803, 16.803], [4.527, 1.87, 16.445], [0.123, 5.134, 20.568], [2.988, 6.673, 22.616], [7.916, 4.62, 21.061], [4.923, 1.927, 18.571], [0.492, 3.132, 22.525], [8.361, 6.498, 22.706], [6.648, 10.077, 21.005], [4.138, 9.867, 14.677], [1.341, 9.762, 15.725], [5.214, 5.258, 20.545], [0.447, 1.1, 18.543], [5.456, 1.416, 20.769], [3.916, 8.316, 18.764], [4.131, 8.355, 22.126], [1.821, 3.128, 20.999], [6.029, 2.109, 15.096], [2.644, 8.382, 20.712], [1.533, 10.078, 21.082], [2.47, 6.699, 18.884], [4.183, 1.168, 22.379], [10.128, 4.79, 18.554], [4.267, 10.472, 18.222], [9.553, 8.147, 22.283], [0.301, 6.558, 22.587], [7.028, 9.626, 19.062], [2.722, 4.92, 20.771], [6.961, 3.619, 16.008], [5.709, 1.859, 23.387], [3.822, 5.012, 18.779], [0.486, 3.113, 14.555], [8.579, 3.078, 23.087], [6.857, 6.447, 21.188], [8.823, 8.275, 18.864], [7.967, 0.988, 21.657], [6.936, 0.481, 15.843], [4.251, 5.056, 22.28], [7.884, 0.373, 17.666], [6.877, 1.782, 18.508], [3.296, 8.553, 16.903], [5.194, 8.477, 20.428], [3.407, 3.132, 22.449], [0.622, 3.057, 19.185], [7.5, 6.73, 19.232], [5.024, 6.712, 18.18], [5.48, 6.884, 22.562], [2.661, 1.264, 20.857], [1.614, 6.582, 21.018], [6.755, 5.431, 17.697], [8.351, 4.384, 18.14], [5.939, 4.411, 23.067], [3.37, 3.078, 19.219], [3.188, 0.057, 16.371], [8.655, 5.636, 11.474], [7.387, 4.832, 14.528], [6.768, 2.925, 22.147], [0.625, 4.526, 16.883], [1.802, 1.614, 17.013], [1.485, 7.064, 16.477], [0.01, 0.677, 14.963], [10.134, 6.839, 18.152], [7.144, 8.706, 14.926], [9.636, 1.238, 16.904], [3.787, 5.274, 13.329], [5.365, 4.047, 14.031], [6.047, 1.054, 13.252], [5.008, 9.256, 12.366]]}, "run_times": ["melt and quench of 2 cells with the learned potential PET-MAD, 64 runs (155 atoms): 1,849 to 4,348 s each on 4 vCPUs (AMD EPYC, Intel Xeon).", "r²SCAN relaxation, 128 runs (155 atoms): 403 to 8,822 s each on 16 vCPUs (AMD EPYC, Intel Xeon).", "HSE06 single point, 4 runs (155 atoms): 722 to 1,228 s each on 16 vCPUs (AMD EPYC, Intel Xeon)."]}